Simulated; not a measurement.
{"formula": "VGe2", "space_group": "P6_222", "property": "surface energy and work function", "of": {"face": "(1 0 -1 0)", "termination": "half a plane of V, with 2 Ge at 0.69 Å beneath it as cut"}, "method": {"name": "r²SCAN on a slab", "program": "dft"}, "notes": ["The cut leaves half of one plane on each side, and a face that ends in a whole plane can have very different values.", "The cut breaks 28.6 V–Ge (2.59 to 2.76 Å), 22.3 Ge–Ge (2.59 to 2.76 Å) and 6.4 V–V (3.24 Å) bonds per nm², for the two new faces together.", "The slab is bare and stoichiometric. A learned potential (PET-OMat) chose its cut and starting positions, from which r²SCAN relaxed it."], "caution": "Some of these results are doubtful; see the notes after them.", "values": {"surface_energy_J_per_m2": null, "work_function_eV": null}, "structure": {"cell": {"a": 4.775, "c": 6.582}, "sites": [["V", "3c", 0.5, 0, 0], ["Ge", "6i", 0.1662, 0.3324, 0]], "relaxed_in": "r²SCAN", "starting_structure": "a calculated one from the Materials Project", "slab": {"atoms": 54, "thickness_A": 12.4, "surface_cell": {"a": 4.78, "b": 13.16, "gamma": 90.0}}}, "ground_state": {"method": "r²SCAN", "program": "dft", "energy_above_hull_meV_per_atom": 95, "magnetic_order": "ferromagnetic"}, "notes_on_the_results": {"notes": ["The slab, or the cell that it's set against, may not have kept the crystal's state of spins and orbitals. So its figures are unreliable, and none is given as a value.", "The remaining notes are on the crystal's structure and ground state.", "Learned potentials relaxed some other structures of this formula and put them higher, and DFT didn't calculate them, so one may still be lower.", "DFT often gives a metal weak moments that the real one lacks, so this one's may not be real."], "on_the_method": {"known_error": "None applies, since it gives no value."}}, "run_times": {"this_property": ["The learned potential PET-OMat, first guess at the structure, which DFT may not use (9 atoms): 9 s on 4 vCPUs (AMD EPYC).", "The learned potential PET-OMat, screening and relaxations of candidate slabs, 3 runs (at most 96 atoms): from 31 s (1 face) to 2.2 min (14 faces) on 16 vCPUs, summing to 3.4 min.", "r²SCAN relaxation in a fixed cell, with its SCF unconverged, 3 runs (spin-polarised, cell with vacuum): from 33 min (45 atoms, 25 k-points) to 60 min (54 atoms, 24 k-points) on 16 vCPUs, summing to 2.2 h.", "r²SCAN relaxation in a fixed cell, 3 runs (spin-polarised, cell with vacuum): from 91 min (45 atoms, 25 k-points, 5 steps) to 3.5 h (54 atoms, 24 k-points, 5 steps) on 32 vCPUs, summing to 7.7 h.", "r²SCAN relaxation in a fixed cell, 2 runs (spin-polarised, cell with vacuum): 2.2 min (18 atoms, 64 k-points, 3 steps) and 17 min (27 atoms, 48 k-points, 4 steps) on 16 vCPUs.", "r²SCAN single point, 9 runs (spin-polarised): from 60 s (9 atoms, 1,440 k-points) to 1.9 h (54 atoms, 60 k-points, cell with vacuum) on 16 vCPUs, summing to 3.0 h.", "r²SCAN single point (54 atoms, 54 k-points, spin-polarised, cell with vacuum): 25 min on 32 vCPUs (AMD EPYC).", "Together these used 350 vCPU-hours.", "These runs were for 5 cuts of its faces together."]}}